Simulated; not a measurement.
{"formula": "LaZrPd2Sb2", "space_group": "P-3m1", "property": "relaxed structure and formation energy", "method": {"name": "r²SCAN", "program": "dft", "known_error": "On compounds other than oxides and halides in our tests, it missed measured formation enthalpies by 0.06 eV per atom and volumes by 1.6% on average. Its competing phases and elements may have used any of our builds. Put on one zero, their energies agreed within 0.13 meV per atom in nine of ten, but about one magnetic run in fifty ended in another state."}, "notes": ["A learned potential took the relaxation's first steps, and DFT finished it. No distortion of lower symmetry was looked for, except any that an order of spins or orbitals brings, so the crystal may be unstable against one.", "The values with spin–orbit coupling rest on a further run, with no atom moved and the spins started along c. All the others leave it out.", "The hull is built from a list of measured and predicted phases of these elements, in the same method. Most of those were relaxed by a learned potential and then loosely by DFT, which in a few left the potential's cell as it was.", "In our tests the cohesive energies of 22 transition metals missed by 0.4 eV per atom on average, and a compound carries its elements' errors in proportion.", "The states at the Fermi level are averaged over about 0.1 eV.", "Our list of phases has no other structure of this formula, so none was compared."], "caution": "Some of these results are doubtful; see the notes after them.", "values": {"formation_energy_eV_per_atom": -1.02, "energy_above_hull_meV_per_atom": 44, "cohesive_energy_eV_per_atom": 4.84, "band_gap_eV": 0.0, "states_at_fermi_level_per_eV_per_atom": 0.21, "unenhanced_sommerfeld_coefficient_mJ_per_K2_per_mol_of_atoms": 0.5, "density_g_per_cm3": 8.38, "volume_Å3_per_atom": 22.66, "magnetic_order": "antiferromagnetic", "kind_of_order_is_decided_in_this_method": true, "net_moment_μB_per_formula_unit": 0.0, "formation_energy_with_spin_orbit_eV_per_atom": -1.016, "band_gap_with_spin_orbit_eV": 0.0, "states_at_fermi_level_with_spin_orbit_per_eV_per_atom": 0.22, "dimensions_of_bonding": 3, "is_polar": false, "nearest_neighbours_Å": {"Pd–Sb": 2.72, "Zr–Pd": 2.91, "La–Sb": 3.29}, "neighbours": {"La": "6 Sb at 3.29 Å, 6 Pd at 3.66 Å and 2 Zr at 3.72 Å", "Zr": "6 Pd at 2.91 Å, 6 Sb at 3.19 Å and 2 La at 3.72 Å", "Pd": "4 Sb (3 at 2.72 and 1 at 2.96 Å), 3 Zr at 2.91 Å, 3 Pd at 3.57 Å and 3 La at 3.66 Å", "Sb": "4 Pd (3 at 2.72 and 1 at 2.96 Å), 3 Zr at 3.19 Å and 3 La at 3.29 Å"}, "lowest_mixture_of_other_formulas": [{"formula": "Zr3Pd4Sb4", "space_group": "I-42m", "share_of_atoms": 0.458, "formation_energy_eV_per_atom": -0.832, "structure_is_from": "OQMD"}, {"formula": "LaSb", "space_group": "Fm-3m", "share_of_atoms": 0.25, "formation_energy_eV_per_atom": -1.534, "structure_is_from": "the Materials Project"}, {"formula": "ZrPd3", "space_group": "P6_3/mmc", "share_of_atoms": 0.167, "formation_energy_eV_per_atom": -0.847, "structure_is_from": "the Materials Project"}, {"formula": "LaPdSb", "space_group": "P6_3/mmc", "share_of_atoms": 0.125, "formation_energy_eV_per_atom": -1.268, "structure_is_from": "the Materials Project"}], "energy_above_that_mixture_meV_per_atom": 44}, "structure": {"cell": {"a": 4.597, "c": 7.431}, "sites": [["La", "1a", 0, 0, 0], ["Zr", "1b", 0, 0, 0.5], ["Pd", "2d", "1/3", "2/3", 0.3396], ["Sb", "2d", "1/3", "2/3", 0.7378]], "relaxed_in": "r²SCAN", "before_relaxation": {"source": "a calculated one from the Alexandria database", "space_group": "P-3m1", "cell": {"a": 4.622, "c": 7.399}, "sites": [["La", "1a", 0, 0, 0], ["Zr", "1b", 0, 0, 0.5], ["Pd", "2d", "1/3", "2/3", 0.3375], ["Sb", "2d", "1/3", "2/3", 0.7387]]}}, "notes_on_the_results": {"notes": ["The formation energy is relative to double hcp La, ω-Zr (lower in r²SCAN than its usual form), fcc Pd (ferromagnetic in r²SCAN, unlike the real metal; the moments lower that metal by about 10 meV per Pd atom) and rhombohedral Sb.", "DFT often gives a metal weak moments that the real one lacks, so this one's may not be real.", "It has no gap, as the valence and conduction bands overlap, by at least 0.43 eV.", "With spin–orbit coupling it has no gap, as the valence and conduction bands overlap by at least 0.44 eV. Without it there is none, as they overlap by at least 0.43 eV. The two overlaps come from different k-points, so a change in them needn't all be the coupling's."]}, "run_times": {"relaxation_and_ground_state": ["The learned potential PET-MAD, first guess at the structure, which DFT may not use (6 atoms): 18 s on 4 vCPUs (AMD EPYC).", "r²SCAN single point, 6 runs: from 5 s (6 atoms, 288 k-points, light settings) to 27 s (6 atoms, 847 k-points, spin-polarised) on 4 vCPUs (AMD EPYC), summing to 1.7 min.", "r²SCAN single point, 5 runs (spin-polarised): from 14 s (12 atoms, 144 k-points, light settings) to 60 s (12 atoms, 576 k-points) on 16 vCPUs, summing to 2.3 min.", "r²SCAN relaxation, 3 runs (spin-polarised): from 13 s (6 atoms, 320 k-points, 5 steps) to 22 s (12 atoms, 135 k-points, 4 steps) on 16 vCPUs (AMD EPYC), summing to 54 s.", "r²SCAN single point with band energies, 2 runs (12 atoms, 576 k-points, spin-polarised): 61 s (bands at 21 k-points) and 64 s (bands at 238 k-points) on 16 vCPUs (AMD EPYC).", "r²SCAN single point with density of states (12 atoms, 80 k-points, 640-point k-mesh for the density of states, spin-polarised): 33 s on 16 vCPUs (AMD EPYC).", "r²SCAN+SOC single point with density of states (12 atoms, 80 k-points, 640-point k-mesh for the density of states): 2.2 min on 16 vCPUs (AMD EPYC).", "r²SCAN+SOC single point with band energies (12 atoms, 80 k-points, bands at 12 k-points): 68 s on 16 vCPUs (AMD EPYC).", "Together these used 2.6 vCPU-hours."]}}